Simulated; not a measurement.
{"material": "amorphous SiO₂/largely crystalline HfO₂ with an oxide layer of 50% Sr and 50% Zr", "family": "dipole layers between amorphous silica and largely crystalline hafnia", "design": {"dopant": "Zr", "codopant": "Sr", "share": 50}, "added_cations_1e14_per_cm2": {"Sr": 3.63, "Zr": 3.63}, "method": "Learned potentials made this structure. NEP89 quenched the two films, and PET-MAD relaxed them, and then, with every mass set to 25 u, melted the middle of the stack at 5000 K, held it at 3200 K for 4.5 ps, cooled it to 1400 K in 9 ps and then to 100 K, and relaxed it. r²SCAN at 500 eV (PAW, Γ point, dipole correction) then relaxed it for up to 12 steps, towards 0.12 eV/Å. Atoms tagged 0 stayed where the potentials put them, and those tagged 2 moved as one body. The undoped stacks' and crystalline oxides' values were calculated beforehand in the DFT code, with the same PAW files. A threshold shift is the vacuum step of a blank, which is the same stack with a layer of HfO₂, less this stack's.", "check_against_measurements": "This method missed its check: for six elements, differences between mean shifts were 0.32 V off, where 0.25 was allowed and predicting no change gives 0.44. That supports a large change's direction, and not its size. The other quantities are unchecked. Measured with Sr alone, in other stacks: the most negative of five caps of unknown dose (Kirsch et al., Applied Physics Letters, 2008), whose shifts were 0.25 to 0.6 V in size (Sivasubramani et al., VLSI Symposium 2007). No measured shift was compared for Zr.", "limits": "There is no silicon channel, gate metal or fixed charge, and the layer was put at the interface by hand. The potentials have no explicit long-range electrostatics. PET-MAD's energies favour large dipoles more than r²SCAN's do, so it probably exaggerates differences between layers. The slab's free faces can set its gap. The melt's height is fixed by an assumed volume for each oxide, which the added thickness mostly repeats.", "note": "This is one small glass. Its step scatters from glass to glass by 0.6 to 1.2 V, depending on the layer, so only the mean of many is a prediction. A state's shares are as the DFT code divides it among the atoms, and another division would give other shares.", "zero_of_the_shifts": "The blank only adds HfO₂ to HfO₂, which should shift nothing, yet its vacuum step lies 0.26 ± 0.05 V from that of the stack with no layer, for an unknown cause. So the zero of these shifts is unsure by about that much, and those from the blank were mostly more negative than the measured ones.", "threshold_shift_of_all_cells_V": {"mean": -0.602, "standard_error": 0.078, "cells": 128, "mean_from_the_stack_with_no_layer": -0.338}, "r2SCAN": {"vacuum_step_hafnia_less_silica_eV": 0.19, "slab_gap_eV": 3.911, "highest_filled_state_shares": {"Si": 0.0, "O": 0.95, "Hf": 0.04, "Sr": 0.0, "Zr": 0.0}, "lowest_empty_state_shares": {"Si": 0.26, "O": 0.68, "Hf": 0.01, "Sr": 0.03, "Zr": 0.03}, "threshold_shift_V": -1.718, "largest_force_left_eV_per_angstrom": 0.1, "dopants": {"Sr": {"effective_coordination_number": 4.8, "oxygen_bond_angstrom": 2.466, "share_of_its_oxygens_on_Si": 0.19, "share_of_its_oxygens_on_Hf": 0.69}, "Zr": {"effective_coordination_number": 5.05, "oxygen_bond_angstrom": 2.051, "share_of_its_oxygens_on_Si": 0.11, "share_of_its_oxygens_on_Hf": 0.72}}, "Si_O_Si_bridges": 46, "oxygens_on_one_Si": 4, "O_O_bonds": 0}, "structure_from_the_learned_potentials": {"cell_angstrom": [10.5, 10.5, 29.0], "elements": "Si O O O O O O O O O Si O Si O O Si Si Si O O O O Si O O O O O Si O O Si O O O Si Si O O O O O O O O Si O Si O O Si Si Si O Si Si Si Si O O Si O O Si O O O Si O O Si O O O Hf Hf Hf O O Hf Hf O O O O Hf O O O Hf O O Hf O O O Hf O O Hf Hf Hf O Hf O O O O Hf O Hf O O O Hf Hf O O O O Hf O Hf O Hf O O O O Hf O O O O O O O Hf O O O O Hf Hf O O Sr O O O Zr Zr O O Sr Zr O Zr O O Sr O O Sr", "tags": "10111111100010110000100100100100111111000100100010111111100011001100011121121111111122221112121212122121122122222111212221212212122211211121122211111111111111111111", "positions_angstrom": [[6.714, 4.126, 11.241], [1.604, 3.578, 8.519], [9.028, 1.697, 9.417], [1.916, 1.921, 10.584], [7.124, 5.584, 11.965], [8.147, 9.688, 9.718], [6.849, 0.441, 11.669], [5.926, 4.61, 9.93], [5.551, 9.154, 10.325], [5.848, 6.997, 8.881], [1.526, 3.075, 6.985], [8.261, 9.441, 5.254], [9.416, 2.578, 10.705], [1.726, 1.472, 6.92], [9.585, 6.767, 11.972], [0.577, 7.427, 11.719], [8.939, 3.014, 5.9], [4.393, 4.19, 6.927], [9.164, 0.213, 7.377], [5.529, 4.785, 5.869], [4.563, 0.994, 10.476], [5.599, 0.946, 6.083], [9.341, 0.075, 5.76], [0.628, 8.508, 12.974], [7.541, 5.536, 7.439], [2.897, 3.779, 6.322], [4.852, 0.99, 13.225], [0.413, 10.182, 5.498], [8.28, 0.438, 8.698], [1.695, 6.339, 12.063], [4.138, 5.215, 8.16], [7.196, 8.347, 5.886], [0.03, 3.742, 10.48], [7.463, 8.265, 11.8], [0.535, 10.349, 10.121], [0.98, 0.842, 11.33], [1.44, 9.23, 9.391], [5.768, 2.972, 11.885], [1.435, 9.415, 7.738], [3.192, 10.084, 5.85], [8.231, 4.339, 5.197], [10.088, 1.566, 11.808], [5.116, 2.912, 7.623], [6.744, 0.899, 8.413], [8.253, 6.709, 9.745], [7.1, 5.345, 5.879], [7.702, 2.66, 6.924], [7.386, 6.855, 8.382], [2.951, 9.386, 9.96], [7.171, 6.848, 5.199], [1.582, 3.422, 10.112], [4.93, 5.797, 9.416], [1.938, 9.434, 13.561], [8.121, 3.392, 11.145], [4.382, 10.074, 9.683], [8.081, 6.799, 11.358], [7.019, 9.536, 10.868], [1.708, 10.411, 6.482], [7.702, 8.119, 7.416], [9.097, 1.572, 5.109], [5.456, 1.364, 11.798], [3.994, 5.47, 12.996], [4.488, 10.1, 8.079], [6.295, 1.896, 7.221], [0.832, 7.889, 10.157], [1.832, 0.192, 12.521], [5.653, 8.899, 5.904], [4.717, 10.113, 6.47], [10.487, 3.394, 6.411], [2.673, 4.289, 10.899], [3.094, 5.642, 11.682], [3.984, 6.422, 10.558], [4.674, 5.991, 23.891], [1.55, 6.027, 20.247], [5.287, 6.06, 18.197], [6.112, 9.494, 22.364], [10.345, 2.582, 18.35], [6.4, 7.776, 18.151], [4.337, 9.527, 16.447], [7.969, 0.587, 19.854], [2.317, 7.972, 19.756], [6.336, 2.497, 20.099], [9.574, 0.655, 18.474], [8.924, 5.97, 19.952], [2.232, 5.993, 23.84], [0.862, 2.494, 22.359], [9.924, 9.493, 23.891], [4.998, 0.744, 22.073], [3.982, 4.517, 18.628], [5.12, 2.733, 18.547], [9.034, 7.678, 18.13], [10.247, 7.744, 22.076], [2.778, 0.489, 16.529], [4.999, 7.742, 22.078], [6.964, 0.142, 18.139], [10.248, 4.244, 22.075], [10.304, 9.248, 18.313], [2.232, 2.494, 23.832], [9.903, 5.96, 16.208], [8.778, 4.242, 23.468], [6.115, 2.493, 22.369], [7.792, 4.262, 19.773], [9.924, 5.993, 23.891], [7.737, 7.693, 19.746], [3.849, 7.482, 18.525], [4.998, 4.242, 22.077], [2.274, 0.741, 21.877], [3.75, 2.003, 15.654], [0.863, 5.994, 22.365], [2.232, 9.497, 23.838], [3.526, 4.241, 23.465], [7.483, 2.496, 23.847], [7.526, 4.239, 21.884], [8.854, 2.492, 19.915], [2.329, 4.124, 19.772], [10.215, 5.952, 18.162], [7.526, 0.749, 21.884], [1.054, 2.46, 20.2], [7.525, 7.743, 21.883], [4.673, 9.492, 23.888], [3.526, 0.742, 23.463], [9.086, 4.216, 18.182], [6.112, 5.992, 22.367], [1.078, 4.329, 18.232], [3.527, 7.742, 23.466], [7.483, 9.497, 23.838], [6.393, 9.46, 20.255], [2.276, 4.245, 21.879], [1.044, 9.542, 20.219], [8.777, 7.743, 23.467], [9.926, 2.492, 23.888], [10.247, 0.743, 22.073], [1.072, 7.488, 18.16], [4.195, 0.873, 18.227], [4.673, 2.491, 23.891], [6.285, 6.021, 20.182], [6.316, 2.273, 16.827], [2.494, 0.764, 19.638], [7.483, 5.994, 23.84], [8.966, 9.329, 20.003], [6.527, 4.435, 18.134], [2.275, 7.743, 21.882], [0.863, 9.493, 22.363], [8.778, 0.743, 23.467], [7.004, 0.521, 14.944], [1.696, 9.967, 15.084], [9.128, 7.772, 14.919], [1.672, 1.666, 17.833], [1.966, 9.71, 17.962], [4.705, 6.052, 16.193], [5.573, 2.059, 14.98], [5.437, 5.702, 14.383], [6.78, 7.092, 14.44], [3.688, 9.574, 20.004], [2.698, 7.67, 16.259], [5.107, 9.441, 18.493], [6.269, 3.922, 14.513], [8.195, 0.673, 16.561], [9.47, 9.623, 16.404], [9.399, 2.249, 16.467], [8.16, 4.223, 16.058], [3.239, 8.518, 13.64], [3.591, 2.469, 19.988], [5.48, 9.232, 14.169]]}, "structure_after_r2SCAN": {"cell_angstrom": [10.5, 10.5, 29.0], "elements": "Si O O O O O O O O O Si O Si O O Si Si Si O O O O Si O O O O O Si O O Si O O O Si Si O O O O O O O O Si O Si O O Si Si Si O Si Si Si Si O O Si O O Si O O O Si O O Si O O O Hf Hf Hf O O Hf Hf O O O O Hf O O O Hf O O Hf O O O Hf O O Hf Hf Hf O Hf O O O O Hf O Hf O O O Hf Hf O O O O Hf O Hf O Hf O O O O Hf O O O O O O O Hf O O O O Hf Hf O O Sr O O O Zr Zr O O Sr Zr O Zr O O Sr O O Sr", "tags": "10111111100010110000100100100100111111000100100010111111100011001100011121121111111122221112121212122121122122222111212221212212122211211121122211111111111111111111", "positions_angstrom": [[6.676, 4.118, 11.253], [1.604, 3.578, 8.519], [9.014, 1.714, 9.398], [1.881, 1.927, 10.571], [7.095, 5.586, 11.938], [8.131, 9.694, 9.72], [6.801, 0.432, 11.664], [5.89, 4.602, 9.936], [5.528, 9.139, 10.316], [5.848, 6.997, 8.881], [1.526, 3.075, 6.985], [8.261, 9.441, 5.254], [9.384, 2.586, 10.7], [1.726, 1.472, 6.92], [9.551, 6.727, 11.939], [0.514, 7.424, 11.665], [8.939, 3.014, 5.9], [4.393, 4.19, 6.927], [9.164, 0.213, 7.377], [5.529, 4.785, 5.869], [4.541, 0.991, 10.435], [5.599, 0.946, 6.083], [9.341, 0.075, 5.76], [0.538, 8.534, 12.875], [7.541, 5.536, 7.439], [2.897, 3.779, 6.322], [4.717, 0.976, 13.166], [0.413, 10.182, 5.498], [8.28, 0.438, 8.698], [1.641, 6.352, 12.0], [4.138, 5.215, 8.16], [7.196, 8.347, 5.886], [-0.005, 3.748, 10.464], [7.453, 8.255, 11.773], [0.511, 10.358, 10.093], [0.944, 0.847, 11.309], [1.415, 9.227, 9.384], [5.74, 2.952, 11.881], [1.435, 9.415, 7.738], [3.192, 10.084, 5.85], [8.231, 4.339, 5.197], [10.053, 1.566, 11.792], [5.116, 2.912, 7.623], [6.744, 0.899, 8.413], [8.258, 6.701, 9.727], [7.1, 5.345, 5.879], [7.702, 2.66, 6.924], [7.386, 6.855, 8.382], [2.925, 9.371, 9.951], [7.171, 6.848, 5.199], [1.546, 3.424, 10.106], [4.92, 5.802, 9.418], [1.835, 9.427, 13.509], [8.09, 3.389, 11.151], [4.359, 10.059, 9.68], [8.051, 6.787, 11.339], [6.991, 9.534, 10.866], [1.708, 10.411, 6.482], [7.702, 8.119, 7.416], [9.097, 1.572, 5.109], [5.401, 1.348, 11.783], [3.916, 5.458, 12.932], [4.488, 10.1, 8.079], [6.295, 1.896, 7.221], [0.767, 7.888, 10.101], [1.803, 0.193, 12.479], [5.653, 8.899, 5.904], [4.717, 10.113, 6.47], [10.487, 3.394, 6.411], [2.639, 4.305, 10.855], [3.04, 5.662, 11.628], [3.943, 6.448, 10.518], [4.366, 6.085, 23.792], [1.199, 6.117, 20.123], [5.033, 6.156, 18.147], [5.804, 9.588, 22.265], [10.072, 2.678, 18.258], [6.141, 7.875, 18.056], [4.077, 9.591, 16.39], [7.683, 0.688, 19.768], [2.041, 8.076, 19.672], [6.042, 2.596, 19.997], [9.289, 0.756, 18.39], [8.634, 6.061, 19.878], [1.924, 6.087, 23.74], [0.554, 2.588, 22.26], [9.616, 9.587, 23.791], [4.69, 0.838, 21.974], [3.702, 4.628, 18.557], [4.833, 2.838, 18.459], [8.785, 7.769, 18.061], [9.938, 7.838, 21.977], [2.537, 0.569, 16.462], [4.691, 7.836, 21.978], [6.69, 0.228, 18.05], [9.94, 4.338, 21.976], [10.032, 9.353, 18.246], [1.924, 2.588, 23.733], [9.74, 6.07, 16.158], [8.47, 4.336, 23.369], [5.807, 2.587, 22.27], [7.508, 4.35, 19.672], [9.616, 6.087, 23.791], [7.468, 7.794, 19.659], [3.596, 7.577, 18.484], [4.69, 4.336, 21.977], [1.966, 0.835, 21.778], [3.504, 2.047, 15.514], [0.555, 6.088, 22.265], [1.924, 9.591, 23.738], [3.218, 4.335, 23.366], [7.175, 2.59, 23.747], [7.218, 4.333, 21.784], [8.566, 2.593, 19.818], [2.047, 4.215, 19.68], [9.978, 6.046, 18.142], [7.218, 0.842, 21.785], [0.767, 2.55, 20.097], [7.217, 7.837, 21.784], [4.365, 9.586, 23.789], [3.218, 0.835, 23.363], [8.816, 4.327, 18.088], [5.804, 6.086, 22.267], [0.819, 4.401, 18.129], [3.219, 7.836, 23.367], [7.174, 9.59, 23.738], [6.105, 9.553, 20.162], [1.968, 4.339, 21.779], [0.751, 9.636, 20.12], [8.469, 7.836, 23.368], [9.618, 2.586, 23.789], [9.938, 0.836, 21.973], [0.818, 7.599, 18.07], [3.915, 0.965, 18.121], [4.365, 2.584, 23.792], [5.992, 6.119, 20.081], [6.05, 2.349, 16.746], [2.202, 0.86, 19.55], [7.175, 6.088, 23.74], [8.68, 9.432, 19.922], [6.243, 4.517, 18.031], [1.967, 7.837, 21.783], [0.555, 9.587, 22.264], [8.47, 0.837, 23.368], [6.793, 0.627, 14.867], [1.51, 9.954, 15.007], [8.966, 7.874, 14.89], [1.397, 1.756, 17.724], [1.7, 9.806, 17.886], [4.446, 6.182, 16.136], [5.347, 2.154, 14.908], [5.253, 5.8, 14.387], [6.644, 7.143, 14.415], [3.401, 9.685, 19.926], [2.442, 7.719, 16.216], [4.837, 9.536, 18.434], [6.073, 4.025, 14.481], [7.952, 0.774, 16.496], [9.222, 9.728, 16.324], [9.161, 2.343, 16.373], [8.036, 4.343, 15.91], [3.126, 8.501, 13.6], [3.305, 2.562, 19.881], [5.313, 9.278, 14.268]]}, "run_times": ["melt and quench of 2 cells with the learned potential PET-MAD, 64 runs (164 atoms): 3,184 to 4,962 s each on 4 vCPUs (AMD EPYC, Intel Xeon).", "r²SCAN relaxation, 128 runs (164 atoms): 120 to 1,260 s each on 16 vCPUs (AMD EPYC, Intel Xeon).", "HSE06 single point, 4 runs (164 atoms): 461 to 1,024 s each on 16 vCPUs (AMD EPYC, Intel Xeon)."]}